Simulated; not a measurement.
{"formula": "ScMgIn2", "space_group": "Cmcm", "property": "Bader charges", "method": {"name": "r²SCAN, with Bader's analysis of the density", "program": "our DFT code", "known_error": "In our tests on over 100 crystals, our DFT code's and VASP's mean charges of an element differed by 0.01 e in the median, and by about 0.3 e at most, in perchlorates, where our DFT code's match a calculation with all the electrons."}, "notes": ["A Bader charge is not an oxidation state: in a salt it's usually smaller, and in an alloy it also counts how the atoms share the space.", "Our own script averages the atoms' charges, and gives any maximum of the density on a bond between two like atoms of a non-metal or metalloid to those atoms.", "Electrons between the atoms, as in an electride, count as an atom's unless the density has a maximum there."], "values": {"mean_charges_e": {"Sc": 1.33, "Mg": 1.44, "In": -1.38}, "mean_basin_volumes_Å3": {"Sc": 13.7, "Mg": 7.5, "In": 33.4}}, "structure": {"cell": {"a": 6.456, "b": 10.592, "c": 5.154}, "sites": [["Sc", "4c", 0, 0.1582, 0.25], ["Mg", "4c", 0, 0.6596, 0.25], ["In", "8g", 0.2436, 0.4082, 0.25]], "relaxed_in": "r²SCAN", "starting_structure": "a calculated one from the Open Quantum Materials Database"}, "ground_state": {"method": "r²SCAN", "program": "our DFT code", "energy_above_hull_meV_per_atom": 59, "magnetic_order": "none"}, "notes_on_the_results": {"notes": ["The remaining notes are on the crystal's structure and ground state.", "The crystal lies 59 meV per atom above another structure of this formula, one from Alexandria in space group P4/mmm."]}, "run_times": {"this_property": ["Our DFT code, r²SCAN single point with Bader charges (8 atoms, 504 k-points): 43 s on 4 vCPUs (Intel Xeon)."]}}